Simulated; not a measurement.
{"formula": "Sr4BiPO", "space_group": "I4mm", "property": "refractive index and optical absorption", "method": {"name": "r²SCAN+rVV10 by independent particles, moved to HSE06's gap, without excitons, local fields, phonons or spin–orbit coupling", "program": "dft", "known_error": "In our tests on 54 crystals with direct gaps over 1.2 eV, it missed the refractive index measured below the gap by 3% on average, while Abbe numbers were about a quarter too high, and absorption near the edge was often only half the measured."}, "notes": ["If p, d or f levels of Bi form a band edge, spin–orbit coupling mixes them, which can shrink the spread between polarisations.", "The onsets share the error of HSE06's gap. In our tests on 56 compounds of Tl, Pb or Bi, HSE06 without spin–orbit coupling missed the measured gap by 0.5 eV on average, and was usually too wide.", "Coordinates of k are in the reciprocal axes of the conventional cell.", "The remaining notes are on the crystal's structure and ground state.", "Without spin–orbit coupling, the gap in r²SCAN+rVV10 of a compound of Pb, Bi or Po can be far wider than the real one, as it is in PbTe and Bi₂Te₃.", "With spin–orbit coupling a gap in r²SCAN+rVV10 is usually too narrow, so it needn't be nearer the real one than the gap without."], "caution": "Some of these results are doubtful; see the notes after them.", "structure": {"cell": {"a": 4.863, "c": 17.161}, "sites": [["Sr", "2a", 0, 0, 0], ["Sr", "2a", 0, 0, 0.3554], ["Sr", "4b", 0, 0.5, 0.1578], ["Bi", "2a", 0, 0, 0.8043], ["P", "2a", 0, 0, 0.5336], ["O", "2a", 0, 0, 0.142]], "relaxed_in": "r²SCAN+rVV10", "starting_structure": "a calculated one from the Alexandria database"}, "values": {"refractive_index_at_long_wavelengths": 2.68, "electronic_permittivity": 7.17, "refractive_index_at_589_nm": 3.16, "refractive_index_at_589_nm_by_polarisation": {"across c": 3.22, "along c": 3.03}, "birefringence_at_long_wavelengths": 0.067, "birefringence_at_589_nm": 0.19, "abbe_number": null, "onset_of_direct_absorption_at_1_per_μm_eV": 1.72, "onset_above_band_gap_eV": 0.05, "onset_of_direct_absorption_at_10_per_μm_eV": 2.39, "direct_absorption_at_589_nm_per_μm": 5.5, "efficiency_of_an_ideal_solar_cell_0.5_μm_thick_by_direct_absorption_percent": 27.2}, "ground_state": {"method": "r²SCAN+rVV10", "program": "dft", "energy_above_hull_meV_per_atom": 3, "magnetic_order": "none"}, "notes_on_the_results": {"notes": ["Every transition is moved up by 0.27 eV, which makes the least direct gap 1.71 eV, as in HSE06. The band gap in HSE06 is 1.67 eV, and without phonons nothing is absorbed between the two.", "The transition across r²SCAN+rVV10's least direct gap, at the zone-boundary point k = (0, 0, 1), is allowed: its Kane energy 2|p|²/m is 3.74 eV, as a mean over polarisations (5.6 across c and 0.00 along c). That is summed over the 2 transitions within about 0.03 eV of the lowest.", "Some polarisation reaches 1 per μm at 1.71 eV, and at 2.33 eV all of them do, a spread of 0.62 eV. By axis, it is first reached at 1.71 eV across c and 2.33 eV along c.", "Up to 9 eV, the mean ε₂, smoothed, has peaks of 13 at 3.5 eV and 9.0 at 4.6 eV.", "Light of 589 nm lies above the direct gap, so the index there is the real part of a complex one, which we haven't tested and which can change fast with the wavelength. The mean index rises by 0.1322 from 656 to 486 nm, for an Abbe number of 16.3, which doesn't count, since the crystal absorbs at or near those wavelengths.", "Sunlight (AM1.5G) offers 23.3 mA/cm² above the band gap of 1.67 eV, of which a film 500 nm thick on a mirror, with no reflection at its front, absorbs 21.6. With only the radiative loss of a perfect absorber with that gap, a film's efficiency would be 27.2%.", "Spin–orbit coupling, which is left out, narrows the least direct gap by 0.47 eV, and may move the onsets by as much. The absorption at 589 nm could then be much stronger. A solar cell's efficiency could be far from this one."]}, "run_times": {"this_property": ["HSE06 single point (7 atoms, 72 k-points): 12 s on 16 vCPUs (AMD EPYC).", "r²SCAN+rVV10 single point with independent-particle optics, 2 runs (7 atoms, 100 k-points): 23 s (1 k-point for the optics, 32 empty bands) and 2.1 min (57 empty bands) on 4 vCPUs (AMD EPYC).", "Together these used 13 vCPU-minutes."]}}